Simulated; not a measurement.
{"formula": "CoFe3V2(PO4)6", "space_group": "P1", "property": "electric field gradients and quadrupole couplings", "method": {"name": "r²SCAN+U (U = 2.3 eV on Co, 2.5 eV on Fe and 1 eV on V)", "program": "dft", "known_error": "In our tests on 74 crystals, none a known magnet or with a U, 83 quadrupole couplings lay typically 10% from the measured ones, but small ones can be far off, and in four salts with nearly degenerate d orbitals Fe's Mössbauer splittings were mostly 1.6 to 3 times too large."}, "notes": ["The gradients are for atoms at rest. Vzz is the tensor's principal value of largest size. A coupling is the size of eQVzz/h, for the isotope's tabulated quadrupole moment Q (Stone, IAEA, INDC(NDS)-0833, 2021). A site's number counts its element's sites in the structure's order.", "The gradients are those of the magnetic state, whose order, uneven filling of the orbitals or slight distortion can give a site a gradient or an asymmetry that the structure's symmetry forbids. Where it makes a site's atoms differ, the largest is given. An NQR line leaves out the hyperfine field of that order, which would split it.", "The remaining notes are on the crystal's structure and ground state.", "In our tests on oxides, the gap in r²SCAN with a U missed measured ones by 0.5 eV on average, and was about as often too wide as too narrow.", "r²SCAN+U can choose the wrong magnetic order, or give one to a crystal that really has none.", "With a U, an order of the d orbitals can distort a crystal far more than it really does."], "caution": "Some of these results are doubtful; see the notes after them.", "values": {"sites": {"Co": {"Vzz_1e21_V_per_m2": -17.2, "asymmetry": 0.85, "isotope": "59Co", "quadrupole_coupling_size_MHz": 174, "highest_NQR_line_MHz": 34.5}, "Fe1": {"Vzz_1e21_V_per_m2": 2.71, "asymmetry": 0.4}, "Fe2": {"Vzz_1e21_V_per_m2": 2.52, "asymmetry": 0.17}, "Fe3": {"Vzz_1e21_V_per_m2": 2.54, "asymmetry": 0.47}, "V1": {"Vzz_1e21_V_per_m2": -7.95, "asymmetry": 0.48, "Vzz_axis": "at 59° to its shortest bond (to O)", "isotope": "51V", "quadrupole_coupling_size_MHz": 9.99, "highest_NQR_line_MHz": 2.09}, "V2": {"Vzz_1e21_V_per_m2": -7.87, "asymmetry": 0.51, "Vzz_axis": "at 63° to its shortest bond (to O)", "isotope": "51V", "quadrupole_coupling_size_MHz": 9.89, "highest_NQR_line_MHz": 2.06}, "P1": {"Vzz_1e21_V_per_m2": 2.16, "asymmetry": 0.48}, "P2": {"Vzz_1e21_V_per_m2": 2.22, "asymmetry": 0.48}, "P3": {"Vzz_1e21_V_per_m2": 2.08, "asymmetry": 0.43}, "P4": {"Vzz_1e21_V_per_m2": 1.94, "asymmetry": 0.55}, "P5": {"Vzz_1e21_V_per_m2": 2.07, "asymmetry": 0.4}, "P6": {"Vzz_1e21_V_per_m2": 2.23, "asymmetry": 0.51}, "O1": {"Vzz_1e21_V_per_m2": 10.2, "asymmetry": 0.1, "isotope": "17O", "quadrupole_coupling_size_MHz": 6.29, "highest_NQR_line_MHz": 1.88}, "O2": {"Vzz_1e21_V_per_m2": 10.2, "asymmetry": 0.7, "isotope": "17O", "quadrupole_coupling_size_MHz": 6.32, "highest_NQR_line_MHz": 1.76}, "O3": {"Vzz_1e21_V_per_m2": 9.62, "asymmetry": 0.58, "isotope": "17O", "quadrupole_coupling_size_MHz": 5.96, "highest_NQR_line_MHz": 1.69}, "O4": {"Vzz_1e21_V_per_m2": 10.2, "asymmetry": 0.1, "isotope": "17O", "quadrupole_coupling_size_MHz": 6.32, "highest_NQR_line_MHz": 1.89}, "O5": {"Vzz_1e21_V_per_m2": 10.4, "asymmetry": 0.11, "isotope": "17O", "quadrupole_coupling_size_MHz": 6.44, "highest_NQR_line_MHz": 1.93}, "O6": {"Vzz_1e21_V_per_m2": 9.93, "asymmetry": 0.55, "isotope": "17O", "quadrupole_coupling_size_MHz": 6.15, "highest_NQR_line_MHz": 1.75}, "O7": {"Vzz_1e21_V_per_m2": 9.86, "asymmetry": 0.81, "isotope": "17O", "quadrupole_coupling_size_MHz": 6.1, "highest_NQR_line_MHz": 1.67}, "O8": {"Vzz_1e21_V_per_m2": 10.2, "asymmetry": 0.1, "isotope": "17O", "quadrupole_coupling_size_MHz": 6.34, "highest_NQR_line_MHz": 1.9}, "O9": {"Vzz_1e21_V_per_m2": 10.2, "asymmetry": 0.11, "isotope": "17O", "quadrupole_coupling_size_MHz": 6.34, "highest_NQR_line_MHz": 1.9}, "O10": {"Vzz_1e21_V_per_m2": 10.0, "asymmetry": 0.58, "isotope": "17O", "quadrupole_coupling_size_MHz": 6.19, "highest_NQR_line_MHz": 1.75}, "O11": {"Vzz_1e21_V_per_m2": 9.74, "asymmetry": 0.54, "isotope": "17O", "quadrupole_coupling_size_MHz": 6.03, "highest_NQR_line_MHz": 1.72}, "O12": {"Vzz_1e21_V_per_m2": 10.3, "asymmetry": 0.11, "isotope": "17O", "quadrupole_coupling_size_MHz": 6.38, "highest_NQR_line_MHz": 1.91}, "O13": {"Vzz_1e21_V_per_m2": 10.2, "asymmetry": 0.11, "isotope": "17O", "quadrupole_coupling_size_MHz": 6.32, "highest_NQR_line_MHz": 1.89}, "O14": {"Vzz_1e21_V_per_m2": 9.93, "asymmetry": 0.63, "isotope": "17O", "quadrupole_coupling_size_MHz": 6.15, "highest_NQR_line_MHz": 1.73}, "O15": {"Vzz_1e21_V_per_m2": 10.1, "asymmetry": 0.71, "isotope": "17O", "quadrupole_coupling_size_MHz": 6.27, "highest_NQR_line_MHz": 1.74}, "O16": {"Vzz_1e21_V_per_m2": 10.2, "asymmetry": 0.1, "isotope": "17O", "quadrupole_coupling_size_MHz": 6.34, "highest_NQR_line_MHz": 1.9}, "O17": {"Vzz_1e21_V_per_m2": 10.3, "asymmetry": 0.1, "isotope": "17O", "quadrupole_coupling_size_MHz": 6.37, "highest_NQR_line_MHz": 1.91}, "O18": {"Vzz_1e21_V_per_m2": 10.1, "asymmetry": 0.71, "isotope": "17O", "quadrupole_coupling_size_MHz": 6.27, "highest_NQR_line_MHz": 1.74}, "O19": {"Vzz_1e21_V_per_m2": 9.87, "asymmetry": 0.64, "isotope": "17O", "quadrupole_coupling_size_MHz": 6.11, "highest_NQR_line_MHz": 1.72}, "O20": {"Vzz_1e21_V_per_m2": 10.5, "asymmetry": 0.07, "isotope": "17O", "quadrupole_coupling_size_MHz": 6.48, "highest_NQR_line_MHz": 1.94}, "O21": {"Vzz_1e21_V_per_m2": 10.2, "asymmetry": 0.11, "isotope": "17O", "quadrupole_coupling_size_MHz": 6.29, "highest_NQR_line_MHz": 1.88}, "O22": {"Vzz_1e21_V_per_m2": 9.77, "asymmetry": 0.53, "isotope": "17O", "quadrupole_coupling_size_MHz": 6.05, "highest_NQR_line_MHz": 1.73}, "O23": {"Vzz_1e21_V_per_m2": 9.62, "asymmetry": 0.63, "isotope": "17O", "quadrupole_coupling_size_MHz": 5.95, "highest_NQR_line_MHz": 1.67}, "O24": {"Vzz_1e21_V_per_m2": 10.4, "asymmetry": 0.12, "isotope": "17O", "quadrupole_coupling_size_MHz": 6.44, "highest_NQR_line_MHz": 1.93}}}, "structure": {"cell": {"a": 8.272, "b": 8.294, "c": 8.388, "alpha": 61.8, "beta": 61.87, "gamma": 62.32}, "sites": [["Co", "1a", 0, 0, 0], ["Fe", "1a", 0.2907, 0.2926, 0.2952], ["Fe", "1a", 0.5018, 0.5007, 0.4992], ["Fe", "1a", 0.7916, 0.7933, 0.7954], ["V", "1a", 0.1444, 0.1466, 0.1466], ["V", "1a", 0.6469, 0.647, 0.6477], ["P", "1a", 0.0984, 0.695, 0.3968], ["P", "1a", 0.1944, 0.6006, 0.8971], ["P", "1a", 0.3944, 0.0968, 0.6955], ["P", "1a", 0.5985, 0.8978, 0.1949], ["P", "1a", 0.6957, 0.3973, 0.0991], ["P", "1a", 0.8969, 0.1961, 0.6004], ["O", "1a", 0.0409, 0.6452, 0.8203], ["O", "1a", 0.0509, 0.2095, 0.3985], ["O", "1a", 0.0854, 0.8981, 0.2423], ["O", "1a", 0.1408, 0.54, 0.3236], ["O", "1a", 0.1531, 0.754, 0.9725], ["O", "1a", 0.2056, 0.3968, 0.0512], ["O", "1a", 0.2384, 0.0818, 0.8963], ["O", "1a", 0.2535, 0.652, 0.4711], ["O", "1a", 0.3248, 0.1383, 0.5387], ["O", "1a", 0.3946, 0.0514, 0.2073], ["O", "1a", 0.3989, 0.5873, 0.7429], ["O", "1a", 0.4676, 0.254, 0.6537], ["O", "1a", 0.5397, 0.322, 0.142], ["O", "1a", 0.5496, 0.8936, 0.711], ["O", "1a", 0.5848, 0.7434, 0.3958], ["O", "1a", 0.6443, 0.824, 0.0402], ["O", "1a", 0.6526, 0.469, 0.2548], ["O", "1a", 0.7096, 0.5525, 0.8984], ["O", "1a", 0.7426, 0.4003, 0.5848], ["O", "1a", 0.7551, 0.9738, 0.153], ["O", "1a", 0.8193, 0.0418, 0.6439], ["O", "1a", 0.8943, 0.708, 0.5516], ["O", "1a", 0.8995, 0.2433, 0.0843], ["O", "1a", 0.9692, 0.1559, 0.7549]], "relaxed_in": "r²SCAN+U (U = 2.3 eV on Co, 2.5 eV on Fe and 1 eV on V)", "starting_structure": "a calculated one from the Alexandria database"}, "ground_state": {"method": "r²SCAN+U", "program": "dft", "energy_above_hull_meV_per_atom": 69, "magnetic_order": "ferrimagnetic", "kind_of_order_is_decided_in_this_method": false}, "notes_on_the_results": {"notes": ["By Löwdin's projections, V1's d orbitals hold 3.10 electrons, and dxy + dx²−y² − (dxz + dyz)/2 − dz² is −0.42, with z along the axis of Vzz; V2's d orbitals hold 3.11 electrons, and dxy + dx²−y² − (dxz + dyz)/2 − dz² is −0.43, with z along the axis of Vzz. These counts move charge from anions to cations, so they compare only between sites with like neighbours, and to about 0.03 electron. A positive imbalance makes Vzz more positive, but uneven p orbitals, which aren't counted, often outweigh it.", "Where the asymmetry is near 1, Vzz's sign and axis say little.", "The remaining notes are on the crystal's structure and ground state.", "The crystal's relaxation began in space group R3 with 36 atoms in the primitive cell, and didn't keep that symmetry.", "The magnetic order is undecided, since the lowest states are too close to rank with confidence.", "The electrons with a U may settle in several states, and this is the lowest that a search found in this cell."]}, "run_times": {"this_property": ["r²SCAN+U single point with electric field gradients (36 atoms, 144 k-points, spin-polarised): 3.8 min on 16 vCPUs (AMD EPYC).", "r²SCAN+U single point (36 atoms, 144 k-points, spin-polarised): 5.5 min on 16 vCPUs (AMD EPYC).", "Together these used 2.5 vCPU-hours."]}}